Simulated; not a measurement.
{"formula": "MgSiO3", "space_group": "Pbca", "property": "point defect", "of": {"defect": "Al on Mg's site", "site": ["Mg", "8c", 0.1359, 0.1241, 0.1543]}, "method": {"name": "r²SCAN supercell at one k-point, searched from several starting structures in PBEsol, corrected for its size, and set against HSE06's band edges", "program": "VASP 6.6.1, with our DFT code for the band edges and the permittivity, and pydefect 0.10.1 for the correction", "known_error": "Twenty donors' levels were 0.15 eV from measured ones on average, but the seven deeper than 0.1 eV were 0.4 off and the worst 1.4; formation energies were 0.5 eV off for Schottky and Frenkel pairs, nearly all in halides, and a like calculation of neutral oxygen vacancies was 0.8 eV off."}, "notes": ["Only the nearest neighbours are listed, so longer bonds may be left out.", "The remaining notes are on the crystal's structure and ground state.", "The gap in r²SCAN is typically 20 to 30% too narrow, by our tests."], "caution": "Some of these results are doubtful; see the notes after them.", "values": {"stable_charges": null, "transition_levels": null, "formation_energy_with_fermi_level_at_valence_band_top_eV": null, "formation_energy_with_fermi_level_in_mid_gap_eV": null}, "structure": {"cell": {"a": 5.174, "b": 18.238, "c": 8.811}, "sites": [["Mg", "8c", 0.1359, 0.1241, 0.1543], ["Mg", "8c", 0.143, 0.1232, 0.5128], ["Si", "8c", 0.0497, 0.7284, 0.6582], ["Si", "8c", 0.2004, 0.0265, 0.8373], ["O", "8c", 0.0327, 0.6833, 0.1596], ["O", "8c", 0.0412, 0.6889, 0.4973], ["O", "8c", 0.1062, 0.5525, 0.6939], ["O", "8c", 0.1674, 0.1969, 0.7213], ["O", "8c", 0.1882, 0.5674, 0.9827], ["O", "8c", 0.1987, 0.5623, 0.3402]], "relaxed_in": "r²SCAN", "starting_structure": "a measured one from the Crystallography Open Database"}, "ground_state": {"method": "r²SCAN", "program": "our DFT code", "energy_above_hull_meV_per_atom": 0, "magnetic_order": "none"}, "notes_on_the_results": {"notes": ["Charges from +1 to −1 were calculated, in a supercell of 160 atoms whose images lie 10.2 Å apart. There, at one mean-value k-point, away from Γ, VASP relaxed ten defect structures with PBEsol, and then, with r²SCAN, the best at each charge that the defect held. A relaxation stops, often at its first step in the second functional, once it is predicted to gain under 4 meV more in the first or 8 meV in the second, and that gain is counted. One that runs out of steps may have up to 50 meV left. The size correction (after Kumagai and Oba) uses a static permittivity of 6.5 to 7.3 by axis. Of two sites it is on the one that is lowest at a charge of +1, by 0.61 eV in PBEsol. Its other charges were started only there, and on another site its levels may differ.", "The band edges are HSE06's, by our DFT code, 6.8 eV apart. Aligned by the mean electrostatic potential, HSE06's valence-band top lies 0.87 eV below r²SCAN's, and its conduction-band bottom 0.22 eV above r²SCAN's, whose gap is 5.67 eV with the supercell's settings. Unless it is said below, a deep level stays put while those edges move, so its depth changes by that edge's shift.", "The defect's levels aren't settled, since at a charge of 0 a run didn't finish or didn't settle.", "The study goes on without counting those runs of the defect, so none of the numbers below is settled. As the Fermi level rises through the gap, the defect's charge goes from +1 to 0, then −1. (+1/0) lies 5.80 eV above the valence-band top and 0.97 eV below the conduction-band bottom: its electron traps itself on and around one Si (one with 4 O neighbours). That comes from the closed shell's own orbital, counted from the band edge, which avoids the self-interaction that spreads such a carrier. This level moves with that edge, so HSE06's shift is no part of its depth. In our tests an electron that spreads this far over its neighbours came out up to 1 eV deeper than in HSE06, where that charge often wasn't stable. (0/−1) isn't settled: it comes out 6.33 eV above the valence-band top and 0.44 eV below the conduction-band bottom, but would move towards the trapped electron's level by as much as that one is too deep. The crossing (+1/−1) doesn't depend on that, and lies 6.06 eV above the valence-band top. A missing state could only deepen the donor level.", "At a charge of +1, it has 6 O at 1.88 to 2.04 Å, where Mg had 6 O at 2.01 to 2.16 Å. At a charge of −1, it has 6 O at 1.88 to 2.07 Å, where Mg had 6 O at 2.01 to 2.16 Å, and 2 Si atoms have moved 0.7 Å off their sites. At a charge of 0 the defect has the trapped electron. 29% of its orbital is on one Si, with 54% in all on four O nearby. The Si's 4 bonds to O, of 1.59 to 1.67 Å, lengthen by between 0.05 and 0.18 Å. The Si moves 0.23 Å relative to those neighbours.", "Formation energy, not settled: −0.55 eV with the Fermi level in mid-gap (−3.94 eV at the valence-band top and 1.42 eV at the conduction-band bottom), under the conditions of growth that favour the defect most, with chemical potentials, counted from the elements at 0 K, of −1.41 eV for Al and −1.65 eV for Mg, in equilibrium with elemental Si and solid Mg₂Al₄Si₅O₁₈ from the Materials Project. Where the energy is below zero, the defect would form until it had moved the Fermi level.", "At a charge of 0 the defect can capture a hole from the valence-band top, which frees 5.80 eV. Its luminescence isn't settled, since its levels aren't, so these numbers are only for information. The atoms then move, by 3.2 amu^½ Å in mass-weighted distance, and give 2.95 eV to phonons, so the emission peaks at 2.85 eV. Of that relaxation, 0.27 eV is the correction for the cell's size, mostly for the ions' polarisation beyond it. The motion and its forces are only those within the cell. By the forces that set off that motion, the phonons' mean energy is 73 meV, and so the Huang–Rhys factor is 40. That makes the band 1.10 eV wide at half its height in the cold, and 1.16 eV at 300 K. The two states' parabolas cross 0.69 eV up, which is the classical barrier to capture without light. Any error in HSE06's gap passes into these energies.", "At a charge of 0 at least one starting structure didn't settle, or rearranged the whole cell, and is left out. At a charge of −1 the extra electrons spread widely from each of the search's usual starting structures that settled in PBEsol, whose conduction band lies too low. So four distorted starting structures were relaxed again at a k-point where that band lies 0.67 eV higher. The lowest structure that kept those electrons localised was relaxed in r²SCAN at the usual k-point, and kept them there too.", "Another form of this crystal is 1 meV per atom lower, so this one may be unstable to a distortion that this supercell can't hold."]}, "run_times": {"this_property": ["Our DFT code, r²SCAN single point (80 atoms, 12 k-points): 13 s on 16 vCPUs (AMD EPYC).", "Our DFT code, HSE06 single point (80 atoms, 8 k-points): 2.8 min on 32 vCPUs (AMD EPYC).", "Our DFT code, r²SCAN single point with band energies (80 atoms, 24 k-points, bands at 4 k-points): 19 s on 16 vCPUs (AMD EPYC).", "Our DFT code, r²SCAN DFPT Γ-point phonons, permittivity and Born charges with their ground state (80 atoms, 12 k-points, further k-points of its own for the field's response): 6.1 min on 16 vCPUs (AMD EPYC).", "pydefect, finite-size charge corrections, 15 runs: 2 to 6 s each on 4 vCPUs, summing to 45 s.", "Its runs, timed or not, include those on the perfect crystal, and any on an element, but not those behind its hull of competing phases."]}}